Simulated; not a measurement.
{"formula": "VRh4Zn2Sn", "space_group": "P4/mmm", "property": "relaxed structure and formation energy", "method": {"name": "r²SCAN", "program": "dft", "known_error": "On magnetic metals in our tests, it missed measured formation enthalpies by 0.08 eV per atom and volumes by 2% on average. Its competing phases and elements may have used any of our builds. Put on one zero, their energies agreed within 0.13 meV per atom in nine of ten, but about one magnetic run in fifty ended in another state."}, "notes": ["DFT took every step of the relaxation. No distortion of lower symmetry was looked for, except any that an order of spins or orbitals brings, so the crystal may be unstable against one.", "The values with spin–orbit coupling rest on a further run, with no atom moved and the spins started along c. All the others leave it out.", "The hull is built from a list of measured and predicted phases of these elements, in the same method. Most of those were relaxed by a learned potential and then loosely by DFT, which in a few left the potential's cell as it was.", "In our tests the cohesive energies of 22 transition metals missed by 0.4 eV per atom on average, and a compound carries its elements' errors in proportion.", "The states at the Fermi level are averaged over about 0.1 eV.", "A label such as Zn1 counts that element's sites, in the structure's order.", "The formation energy is relative to bcc V, fcc Rh, hcp Zn and grey Sn.", "Our list of phases has no other structure of this formula, so none was compared.", "r²SCAN puts grey tin, the reference for Sn, about 0.1 eV per atom too far below white tin, the metal (against the real difference in Mehl et al., arXiv:2010.07168). So a metal's formation energy can be about 0.1 eV too high for each Sn atom, as our fit to measured intermetallics also finds, with a wide scatter. That changes its energy above the hull only where elemental Sn is a competing phase.", "r²SCAN can give a metal moments that are too large, or that the real one lacks, and can choose the wrong order."], "caution": "Some of these results are doubtful; see the notes after them.", "values": {"formation_energy_eV_per_atom": -0.497, "energy_above_hull_meV_per_atom": 28, "cohesive_energy_eV_per_atom": 4.58, "band_gap_eV": 0.0, "states_at_fermi_level_per_eV_per_atom": 0.27, "unenhanced_sommerfeld_coefficient_mJ_per_K2_per_mol_of_atoms": 0.63, "density_g_per_cm3": 10.39, "volume_Å3_per_atom": 14.23, "magnetic_order": "antiferromagnetic", "kind_of_order_is_decided_in_this_method": true, "net_moment_μB_per_formula_unit": 0.0, "formation_energy_with_spin_orbit_eV_per_atom": -0.493, "band_gap_with_spin_orbit_eV": 0.0, "states_at_fermi_level_with_spin_orbit_per_eV_per_atom": 0.27, "dimensions_of_bonding": 3, "is_polar": false, "nearest_neighbours_Å": {"Rh–Zn": 2.62, "V–Rh": 2.62, "Rh–Sn": 2.67}, "neighbours": {"V": "8 Rh at 2.62 Å and 6 Zn (4 at 3.05 and 2 at 3.06 Å)", "Rh": "2 V at 2.62 Å, 4 Zn (2 at 2.62 and 2 at 2.67 Å), 2 Sn at 2.67 Å and 5 Rh (1 at 2.97 and 4 at 3.05 Å)", "Zn1": "8 Rh at 2.67 Å, 4 Sn at 3.05 Å and 2 V at 3.06 Å", "Zn2": "8 Rh at 2.62 Å, 4 V at 3.05 Å and 2 Sn at 3.06 Å", "Sn": "8 Rh at 2.67 Å and 6 Zn (4 at 3.05 and 2 at 3.06 Å)"}, "lowest_mixture_of_other_formulas": [{"formula": "Rh3Zn2Sn", "space_group": "P-3m1", "share_of_atoms": 0.375, "formation_energy_eV_per_atom": -0.543, "structure_is_by_analogy": true}, {"formula": "VRh3Zn2", "space_group": "Cmmm", "share_of_atoms": 0.375, "formation_energy_eV_per_atom": -0.531, "structure_is_by_analogy": true}, {"formula": "Rh2VSn", "space_group": "I4/mmm", "share_of_atoms": 0.25, "formation_energy_eV_per_atom": -0.489, "structure_is_from": "the Materials Project"}], "energy_above_that_mixture_meV_per_atom": 28}, "structure": {"cell": {"a": 4.312, "c": 6.12}, "sites": [["V", "1a", 0, 0, 0], ["Rh", "4i", 0, 0.5, 0.2431], ["Zn", "1b", 0, 0, 0.5], ["Zn", "1c", 0.5, 0.5, 0], ["Sn", "1d", 0.5, 0.5, 0.5]], "relaxed_in": "r²SCAN", "before_relaxation": {"source": "a calculated one from the Open Quantum Materials Database", "space_group": "P4/mmm", "cell": {"a": 4.312, "c": 6.26}, "sites": [["V", "1a", 0, 0, 0], ["Rh", "4i", 0, 0.5, 0.2397], ["Zn", "1b", 0, 0, 0.5], ["Zn", "1c", 0.5, 0.5, 0], ["Sn", "1d", 0.5, 0.5, 0.5]]}}, "notes_on_the_results": {"notes": ["Started from a learned potential's guess instead, DFT relaxes the crystal into another form, which isn't clearly lower.", "It has no gap, as the valence and conduction bands overlap, by at least 0.45 eV.", "With spin–orbit coupling it has no gap, as the valence and conduction bands overlap by at least 0.44 eV. Without it there is none, as they overlap by at least 0.45 eV. The two overlaps come from different k-points, so a change in them needn't all be the coupling's."]}, "run_times": {"relaxation_and_ground_state": ["The learned potential PET-OMat, first guess at the structure, which DFT may not use (8 atoms): 13 s on 4 vCPUs (AMD EPYC).", "r²SCAN single point, 22 runs: from 7 s (8 atoms, 384 k-points, light settings) to 42 s (16 atoms, 192 k-points, spin-polarised, light settings) on 4 vCPUs (AMD EPYC), summing to 7.0 min.", "r²SCAN single point, 4 runs (16 atoms, spin-polarised): from 14 s (192 k-points, light settings) to 17 s (400 k-points) on 16 vCPUs (AMD EPYC), summing to 61 s.", "r²SCAN relaxation, 5 runs: from 8 s (8 atoms, 360 k-points, spin-polarised, 4 steps) to 16 s (16 atoms, 200 k-points, spin-polarised, 4 steps) on 16 vCPUs (AMD EPYC), summing to 62 s.", "r²SCAN relaxation (8 atoms, 150 k-points, spin-polarised, 5 steps): 14 s on 4 vCPUs (AMD EPYC).", "r²SCAN single point with band energies, 4 runs (16 atoms, 400 k-points, spin-polarised): from 13 s (bands at 6 k-points) to 73 s (bands at 303 k-points) on 16 vCPUs (AMD EPYC), summing to 2.4 min.", "r²SCAN single point with density of states (16 atoms, 75 k-points, 600-point k-mesh for the density of states, spin-polarised): 17 s on 16 vCPUs (AMD EPYC).", "r²SCAN+SOC single point with density of states (16 atoms, 75 k-points, 600-point k-mesh for the density of states): 53 s on 16 vCPUs (AMD EPYC).", "r²SCAN+SOC single point with band energies (16 atoms, 75 k-points, bands at 9 k-points): 26 s on 16 vCPUs (AMD EPYC).", "Together these used 2.1 vCPU-hours."]}}